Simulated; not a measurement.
{"formula": "Sr2Ag4BiSb3", "space_group": "P-4m2", "property": "Bader charges", "method": {"name": "r²SCAN+rVV10, with Bader's analysis of the density", "program": "our DFT code", "known_error": "In our tests on over 100 crystals, our DFT code's and VASP's mean charges of an element differed by 0.01 e in the median, and by about 0.3 e at most, in perchlorates, where our DFT code's match a calculation with all the electrons."}, "notes": ["Sites are numbered by element in the order of the structure's list, and are given only where an element's atoms differ by 0.05 e or more.", "A Bader charge is not an oxidation state: in a salt it's usually smaller, and in an alloy it also counts how the atoms share the space.", "Our own script averages the atoms' charges, and gives any maximum of the density on a bond between two like atoms of a non-metal or metalloid to those atoms.", "Electrons between the atoms, as in an electride, count as an atom's unless the density has a maximum there.", "The values leave out spin–orbit coupling."], "values": {"mean_charges_e": {"Sr": 1.45, "Ag": -0.27, "Bi": -0.1, "Sb": -0.58}, "charges_of_unlike_sites_e": {"Ag1": -0.16, "Ag2": -0.16, "Ag3": -0.37, "Sb1": -0.36, "Sb2": -0.7}, "mean_basin_volumes_Å3": {"Sr": 21.1, "Ag": 23.3, "Bi": 31.0, "Sb": 32.0}}, "structure": {"cell": {"a": 4.669, "c": 12.035}, "sites": [["Sr", "2g", 0, 0.5, 0.2319], ["Ag", "1a", 0, 0, 0], ["Ag", "1b", 0.5, 0.5, 0], ["Ag", "2g", 0, 0.5, 0.6443], ["Bi", "1c", 0.5, 0.5, 0.5], ["Sb", "1d", 0, 0, 0.5], ["Sb", "2g", 0, 0.5, 0.8655]], "relaxed_in": "r²SCAN+rVV10", "starting_structure": "a calculated one from the Alexandria database"}, "ground_state": {"method": "r²SCAN+rVV10", "program": "our DFT code", "energy_above_hull_meV_per_atom": 47, "magnetic_order": "none"}, "run_times": {"this_property": ["Our DFT code, r²SCAN+rVV10 single point with Bader charges (10 atoms, 324 k-points): 45 s on 4 vCPUs (AMD EPYC)."]}}